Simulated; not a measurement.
{"formula": "Ba2SrIn2O6", "space_group": "I4/mmm", "property": "spin–orbit splittings at the band edges", "method": {"name": "r²SCAN with spin–orbit coupling", "program": "dft", "known_error": "In our tests on 11 semiconductors with no atom heavier than tellurium, r²SCAN's split-off energies were typically 5% under the measured ones (in Carrier and Wei, arXiv:cond-mat/0403409), while its gaps are usually too narrow, and its spin splittings have had only one test against measurement (Sakano et al., arXiv:1205.3005)."}, "notes": ["The bands, and so the gap, were made self-consistent with spin–orbit coupling, with no atom moved.", "The crystal has an inversion, which with time reversal keeps every level twofold, so no band's spins are split.", "Coordinates of k are in the reciprocal axes of the conventional cell.", "The remaining notes are on the crystal's structure and ground state.", "The gap of an oxide of Zn, Cd, In or tetravalent Sn in r²SCAN is often half the real one."], "values": {"r²SCAN_gap_without_the_coupling_eV": 1.45, "r²SCAN_gap_with_the_coupling_eV": 1.45, "valence_top_at": "near k = (0.5, 0.5, 0.08)", "conduction_bottom_at": "Γ", "valence_spin_splitting_meV": 0, "valence_spin_splitting_coefficient_α_eV_Å": 0, "conduction_spin_splitting_meV": 0, "conduction_spin_splitting_coefficient_α_eV_Å": 0}, "structure": {"cell": {"a": 4.164, "c": 21.046}, "sites": [["Ba", "4e", 0, 0, 0.1814], ["Sr", "2a", 0, 0, 0], ["In", "4e", 0, 0, 0.4033], ["O", "4e", 0, 0, 0.3038], ["O", "8g", 0, 0.5, 0.0775]], "relaxed_in": "r²SCAN", "starting_structure": "a calculated one, made by putting other elements into a structure from the Materials Project or the Crystallography Open Database and relaxing it with the learned potential PET-OMat"}, "ground_state": {"method": "r²SCAN", "program": "dft", "energy_above_hull_meV_per_atom": 0, "magnetic_order": "none"}, "notes_on_the_results": {"notes": ["Without the coupling, neither edge is a threefold level that lies clear of the other bands, so no split-off energy is given."]}, "run_times": {"this_property": ["r²SCAN+SOC single point with band energies (11 atoms, 64 k-points, with a search for the band edges over many further k-points): 11 s on 16 vCPUs (AMD EPYC)."]}}